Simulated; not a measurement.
{"formula": "V2Mo", "space_group": "C2/m", "property": "relaxed structure and formation energy", "method": {"name": "r²SCAN", "program": "dft", "known_error": "On alloys and other crystals with few anions or none in our tests, it missed measured formation enthalpies by 0.05 eV per atom and volumes by 1.5% on average. Its competing phases and elements may have used any of our builds. Put on one zero, their energies agreed within 0.13 meV per atom in nine of ten, but about one magnetic run in fifty ended in another state."}, "notes": ["A learned potential took the relaxation's first steps, and DFT finished it. No distortion of lower symmetry was looked for, except any that an order of spins or orbitals brings, so the crystal may be unstable against one.", "The hull is built from a list of measured and predicted phases of these elements, in the same method. Most of those were relaxed by a learned potential and then loosely by DFT, which in a few left the potential's cell as it was.", "In our tests the cohesive energies of 22 transition metals missed by 0.4 eV per atom on average, and a compound carries its elements' errors in proportion.", "The states at the Fermi level are averaged over about 0.1 eV.", "A label such as V1 counts that element's sites, in the structure's order.", "The formation energy is relative to bcc V and bcc Mo."], "structure": {"cell": {"a": 9.703, "b": 3.042, "c": 6.062, "beta": 110.45}, "sites": [["V", "4i", 0.0031, 0, 0.254], ["V", "4i", 0.3353, 0, 0.4181], ["Mo", "4i", 0.3323, 0, 0.9132]], "relaxed_in": "r²SCAN", "before_relaxation": {"source": "a calculated one from the Alexandria database", "space_group": "C2/m", "cell": {"a": 9.734, "b": 3.056, "c": 6.1, "beta": 109.86}, "sites": [["V", "4i", 0.0027, 0, 0.2543], ["V", "4i", 0.335, 0, 0.4183], ["Mo", "4i", 0.3325, 0, 0.9129]]}}, "values": {"formation_energy_eV_per_atom": -0.086, "energy_above_hull_meV_per_atom": 18, "cohesive_energy_eV_per_atom": 5.08, "band_gap_eV": 0.0, "states_at_fermi_level_per_eV_per_atom": 1.04, "unenhanced_sommerfeld_coefficient_mJ_per_K2_per_mol_of_atoms": 2.45, "density_g_per_cm3": 7.84, "volume_Å3_per_atom": 13.97, "magnetic_order": "none", "dimensions_of_bonding": 3, "is_polar": false, "nearest_neighbours_Å": {"V–V": 2.56, "V–Mo": 2.59}, "neighbours": {"V1": "9 V (4 at 2.56 to 2.66 and 5 at 3.00 to 3.06 Å) and 5 Mo (2 at 2.63, 2 at 2.65 and 1 at 3.05 Å)", "V2": "10 V at 2.56 to 3.04 Å and 4 Mo (2 at 2.59, 1 at 3.01 and 1 at 3.05 Å)", "Mo": "9 V (6 at 2.59 to 2.65 and 3 at 3.01 to 3.05 Å) and 5 Mo (2 at 2.67, 2 at 3.04 and 1 at 3.05 Å)"}, "lowest_mixture_of_other_formulas": [{"formula": "V3Mo2", "space_group": "R-3m", "share_of_atoms": 0.8, "formation_energy_eV_per_atom": -0.121, "structure_is_by_analogy": true}, {"formula": "V14Mo", "space_group": "P-1", "share_of_atoms": 0.2, "formation_energy_eV_per_atom": -0.04, "structure_is_from": "our own calculations"}], "energy_above_that_mixture_meV_per_atom": 18}, "notes_on_the_results": {"notes": ["Another structure of this formula, one from Alexandria in space group C2/m too but with its atoms arranged differently, lies 7 meV per atom below the crystal. That structure has a formation energy of −0.094 eV per atom and 14.0 Å³ per atom, and is listed with 3 atoms in its primitive cell. On its own mesh of k-points, that structure's gap is zero in r²SCAN.", "No lower state came from starting with parallel or opposed spins."]}, "run_times": {"relaxation_and_ground_state": ["The learned potential PET-OMat, first guess at the structure, which DFT may not use (6 atoms): 17 s on 4 vCPUs (AMD EPYC).", "r²SCAN single point, 9 runs (6 atoms): from 8 s (432 k-points, light settings) to 23 s (432 k-points, spin-polarised, light settings) on 4 vCPUs (AMD EPYC), summing to 2.4 min.", "r²SCAN single point, 2 runs (12 atoms, 216 k-points, spin-polarised, light settings): 11 to 14 s each on 16 vCPUs (AMD EPYC).", "r²SCAN relaxation (6 atoms, 480 k-points, 7 steps): 12 s on 16 vCPUs (AMD EPYC).", "r²SCAN single point with band energies (6 atoms, 525 k-points, bands at 734 k-points): 7 s on 16 vCPUs (AMD EPYC).", "Together these used 22 vCPU-minutes."]}}